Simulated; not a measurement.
{"formula": "RbLiSO4", "space_group": "P2_1/c", "property": "Seebeck coefficient against doping and temperature", "of": {"carriers": "holes"}, "method": {"name": "Boltzmann equation at a constant relaxation time, on HSE06's bands with spin–orbit coupling, as our own script fitted them to its levels and r²SCAN's", "program": "The DFT code and BoltzTraP2 26.3.1", "known_error": "In our only tests with gaps over 1 eV in r²SCAN, on three oxides and TiCoSb, whose gaps reach 2.2 eV, it fell short of all 14 measured coefficients, typically by a third. Our checks add no k-points between the lines that a note describes, so a value can occasionally be off by several times what they show, above all where many bands cross near an edge, as in a supercell."}, "notes": ["Each mass is that of one parabolic band with as many holes and the same conductivity or Seebeck coefficient.", "The values without an axis are for grains of all orientations side by side. In so low a symmetry the axes are the conductivity's principal ones, which are found anew at each doping and temperature.", "While one sign of carrier conducts, the coefficient depends on how the relaxation time changes with energy, and not on its length. The second set of values has scattering in proportion to the density of states, which in doped crystals missed measurements by more, nearly always falling short, and sometimes had the wrong sign.", "Doping only moves the Fermi level in the static crystal's bands, which is crude at 10²¹ per cm³. Phonon drag and polarons are left out, and whether the crystal can be so doped or so heated isn't calculated.", "The remaining notes are on the crystal's structure and ground state.", "The gap in r²SCAN is typically 20 to 30% too narrow, by our tests."], "caution": "Some of these results are doubtful; see the notes after them.", "values": {"net_doping_per_cm3": [1e+18, 1e+19, 1e+20, 1e+21], "seebeck_coefficient_microvolt_per_K": {"300 K": [763, 565, 367, 171], "600 K": [833, 635, 437, 240], "900 K": [872, 673, 475, 277]}, "seebeck_coefficient_with_scattering_by_density_of_states_microvolt_per_K": {"300 K": [726, 528, 329, 131], "600 K": [797, 599, 401, 203], "900 K": [842, 644, 445, 247]}, "seebeck_coefficient_by_axis_microvolt_per_K": {"best conducting": {"300 K": [762, 563, 365, 166], "600 K": [824, 626, 427, 229], "900 K": [864, 666, 467, 269]}, "second": {"300 K": [762, 564, 366, 172], "600 K": [832, 634, 435, 238], "900 K": [869, 671, 472, 274]}, "third": {"300 K": [772, 574, 376, 186], "600 K": [864, 666, 468, 272], "900 K": [897, 699, 500, 302]}}, "conductivity_over_relaxation_time_1e18_per_ohm_m_s": {"300 K": [0.0021, 0.021, 0.2, 1.8], "600 K": [0.0011, 0.011, 0.11, 1.0], "900 K": [0.0007, 0.007, 0.07, 0.67]}, "conductivity_over_relaxation_time_by_axis_1e18_per_ohm_m_s": {"best conducting": {"300 K": [0.003, 0.03, 0.3, 2.7], "600 K": [0.0015, 0.015, 0.15, 1.4], "900 K": [0.00095, 0.0095, 0.094, 0.89]}, "second": {"300 K": [0.0023, 0.023, 0.23, 2.0], "600 K": [0.0012, 0.012, 0.12, 1.1], "900 K": [0.00078, 0.0078, 0.078, 0.74]}, "third": {"300 K": [0.00081, 0.0081, 0.08, 0.71], "600 K": [0.00051, 0.0051, 0.051, 0.49], "900 K": [0.00038, 0.0038, 0.038, 0.37]}}, "fermi_level_below_the_valence_band_top_eV": {"300 K": [-0.18, -0.12, -0.06, 0.01], "600 K": [-0.42, -0.3, -0.18, -0.06], "900 K": [-0.68, -0.5, -0.32, -0.14]}, "conductivity_mass_in_electron_masses": {"300 K": [14, 14, 14, 16], "600 K": [26, 26, 26, 28], "900 K": [40, 40, 40, 42]}, "seebeck_mass_in_electron_masses": {"300 K": [8.1, 8.1, 8.0, 7.4], "600 K": [6.9, 6.9, 6.9, 6.7], "900 K": [6.2, 6.2, 6.2, 6.1]}, "highest_power_factor_over_relaxation_time_1e10_W_per_m_K2_s": {"300 K": 5.3, "600 K": 5.7, "900 K": 5.1}, "doping_at_that_power_factor_per_cm3": {"300 K": 8e+20, "600 K": 1e+21, "900 K": 1e+21}, "seebeck_coefficient_at_that_power_factor_microvolt_per_K": {"300 K": 187, "600 K": 240, "900 K": 277}, "gap_of_these_bands_eV": 7.22}, "structure": {"cell": {"a": 5.278, "b": 8.757, "c": 10.483, "beta": 119.88}, "sites": [["Rb", "4e", 0.0035, 0.0054, 0.2705], ["Li", "4e", 0.3343, 0.6804, 0.591], ["S", "4e", 0.3293, 0.2051, 0.076], ["O", "4e", 0.0444, 0.2353, 0.5503], ["O", "4e", 0.335, 0.0375, 0.0908], ["O", "4e", 0.3673, 0.2476, 0.9495], ["O", "4e", 0.4295, 0.7279, 0.788]], "relaxed_in": "r²SCAN", "starting_structure": "a measured one from the Crystallography Open Database"}, "ground_state": {"method": "r²SCAN", "program": "dft", "energy_above_hull_meV_per_atom": 0, "magnetic_order": "none"}, "notes_on_the_results": {"notes": ["The holes are so heavy that they may hop rather than move in bands, which the calculation assumes.", "The bands are r²SCAN's, corrected by a fit to HSE06's own levels at 36 k-points. Near the edges the fit misses a point that is left out of it by about 1 meV, on average.", "The bands have a gap of 7.22 eV, against a gap of 6.11 eV in r²SCAN with spin–orbit coupling.", "Within 0.3 eV of their top, the valence bands have maxima at the zone-boundary point k = (0.5, 0, 0) (one valley), at the zone-boundary point k = (0.5, 0, −0.5) (one valley, 0.05 eV lower), at the zone-boundary point k = (0.5, 0.5, 0) (one valley, 0.07 eV lower), at the zone-boundary point k = (0, 0.5, 0) (one valley, shared by 4 bands, 0.11 eV lower) and further off at other points. Here k is in the reciprocal axes of the conventional cell. Valleys with a barrier of under 15 meV between them count as one. Where two bands cross, the interpolation can make the crossing look like a valley.", "The sums count the calculated bands' states within 1.2 eV of the band edges, with BoltzTraP2's limit on the Fermi function's argument (fd._FD_XMAX) set to 60. For the second set, our script finds the mean squared velocity at each energy in bins of 0.005 meV, on up to eight randomly shifted k-meshes.", "BoltzTraP2 interpolated the bands from 368 k-points that symmetry leaves distinct, and misses further points near the edges by about 1 meV. The crystal's lattice planes lie up to 9.1 Å apart, so each k-point near a band edge was put on a line of 12 across the zone, at right angles to those planes. As a check, the sums were repeated with lines of half as many, and with a Fourier series that is smoother from one line to the next, each time with other random shifts. That changes the given tables of Seebeck coefficients and conductivities by 3% or less, with a coefficient's size taken as at least 86 μV/K and at most 500.", "The highest power factor is sought among the dopings of 10¹⁷ to 10²¹ per cm³ that give the coefficient the carriers' own sign, and leave the Fermi level within 0.5 eV of the gap. At 600 and 900 K it is still rising at one of those limits."]}, "run_times": {"this_property": ["r²SCAN+SOC single point with band energies, 4 runs (28 atoms, 24 k-points): from 19 s (bands at 6 k-points) to 78 s (bands at 86 k-points) on 16 vCPUs (AMD EPYC), summing to 3.0 min.", "Gaussian-process model of a hybrid's correction to the bands, 3 runs: 1 to 2 s each on 4 vCPUs, summing to 4 s.", "HSE06+SOC single point with band energies, 2 runs (28 atoms, 8 k-points, light settings): 83 s (bands at 12 k-points) and 84 s (bands at 18 k-points) on 32 vCPUs (AMD EPYC).", "r²SCAN+SOC single point with band energies, 3 runs (28 atoms, 24 k-points): from 2.6 min (bands at 86 k-points) to 4.4 min (bands at 85 k-points) on 16 vCPUs (Intel Xeon), summing to 10 min.", "BoltzTraP2, band interpolation and Boltzmann transport, 3 runs (28 atoms, 14 bands): from 18 s to 21 s (both of those: 368 irreducible k-points) on 4 vCPUs (AMD EPYC), summing to 59 s.", "BoltzTraP2, band interpolation and search for valleys (28 atoms, 14 bands, 118 irreducible k-points): 3 s on 4 vCPUs (AMD EPYC).", "Together these used 5.0 vCPU-hours."]}}